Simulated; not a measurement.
{"formula": "Co2O(PO4)", "space_group": "C2/c", "property": "dielectric response", "method": {"name": "r²SCAN+U (U = 2.3 eV on Co) finite displacements for the vibrations and the Born charges, by forces and Berry phases, and HSE06 perturbation theory for the electronic permittivity, at 0 K, in its magnetic order", "program": "dft", "known_error": "In our tests of this method on magnetic insulators in which HSE06 gave a value, most of them with a U, the electronic permittivity was typically 5% from the measured one (12 crystals, whose mean errors reached 10%), and the static one typically 7% (15, many measured at room temperature, whose mean errors reached 21%)."}, "notes": ["Perturbation theory here doesn't take r²SCAN with spin, so the electronic permittivity is HSE06's, on the same structure.", "The indices and the reflectance, at normal incidence, hold well below the gap and above the vibrations, and the polarisability is by Clausius and Mossotti's relation. A single permittivity is a mean over directions, and the single index and the reflectance follow from the mean electronic permittivity. The principal indices are listed lowest first, and the birefringence is their spread.", "Tensors have x along a and y in the plane of a and b, and a Born tensor is that of the atom at its site's listed position, with a row for each direction of the field. An element's sites are numbered in the structure's order.", "The listed frequencies are harmonic, at Γ and transverse, with each degenerate set given once. Stability away from Γ wasn't calculated.", "The remaining notes are on the crystal's structure and ground state.", "In our tests on oxides, the gap in r²SCAN with a U missed measured ones by 0.5 eV on average, and was about as often too wide as too narrow.", "r²SCAN+U can choose the wrong magnetic order, or give one to a crystal that really has none."], "caution": "Some of these results are doubtful; see the notes after them.", "values": {"static_permittivity": 15.3, "electronic_permittivity": 4.63, "ionic_permittivity": 10.7, "refractive_index": 2.15, "principal_refractive_indices": [1.985, 2.047, 2.397], "birefringence": 0.412, "reflectance_below_the_gap": 0.133, "electronic_polarisability_Å3_per_formula_unit": 11.3, "static_permittivity_tensor": [[13.3, 0, -7.3], [0, 9.36, 0], [-7.3, 0, 23.3]], "electronic_permittivity_tensor": [[4.45, 0, -0.81], [0, 4.19, 0], [-0.81, 0, 5.24]], "born_charges_e": [{"site": "Co1", "mean": 4.61, "tensor": [[4.37, 1.07, -1.43], [0.39, 3.49, -0.32], [-1.63, -1.34, 5.96]]}, {"site": "Co2", "mean": 2.03, "tensor": [[1.98, -0.33, 0.08], [-0.15, 2.28, 0.12], [-0.03, -0.01, 1.84]]}, {"site": "P", "mean": 4.23, "tensor": [[4.4, 0, -0.04], [0, 4.41, 0], [0.1, 0, 3.87]]}, {"site": "O1", "mean": -2.84, "tensor": [[-2.19, 0, 1.22], [0, -1.67, 0], [1.8, 0, -4.66]]}, {"site": "O2", "mean": -1.98, "tensor": [[-1.96, 0.56, 0.72], [0.52, -2.19, -0.71], [0.72, -0.87, -1.77]]}, {"site": "O3", "mean": -2.03, "tensor": [[-2.32, 0.64, -0.63], [0.65, -2.06, 0.64], [-0.84, 0.74, -1.73]]}], "infrared_active_frequencies_cm-1": [116, 118, 130, 130, 165, 185, 190, 226, 231, 284, 303, 327, 328, 338, 351, 377, 386, 427, 518, 531, 552, 606, 606, 1002, 1007, 1031, 1033], "permittivity_that_each_adds": [1.73, 0.01, 0.24, 0.11, 0.09, 0.03, 3.18, 0.01, 0.07, 0.25, 0.5, 0.01, 1.0, 0.72, 0.06, 0.02, 0.17, 0.24, 0.21, 0.0, 1.23, 0.07, 0.06, 0.21, 0.0, 0.26, 0.26], "other_optical_frequencies_cm-1": [112, 136, 192, 275, 297, 298, 346, 353, 361, 482, 544, 593, 609, 621, 1014, 1014, 1018, 1044], "highest_polar_longitudinal_frequency_cm-1": 1138}, "structure": {"cell": {"a": 7.55, "b": 7.575, "c": 6.999, "beta": 120.05}, "sites": [["Co", "4a", 0, 0, 0], ["Co", "4c", 0.25, 0.25, 0], ["P", "4e", 0, 0.381, 0.25], ["O", "4e", 0, 0.9049, 0.25], ["O", "8f", 0.0322, 0.2614, 0.0927], ["O", "8f", 0.1878, 0.4978, 0.8664]], "relaxed_in": "r²SCAN+U (U = 2.3 eV on Co)", "starting_structure": "a calculated one from the Materials Project"}, "ground_state": {"method": "r²SCAN+U", "program": "dft", "energy_above_hull_meV_per_atom": 20, "magnetic_order": "antiferromagnetic", "kind_of_order_is_decided_in_this_method": false}, "notes_on_the_results": {"notes": ["Of the 10.7 that the ions add to the mean permittivity, 3.18 comes from the vibration at 190 cm⁻¹ (kinetic energy 54% Co, 34% O and 12% P), 1.73 from that at 116 cm⁻¹ (80% Co and 18% O) and 1.23 from that at 552 cm⁻¹ (76% O and 18% P). The polar vibrations' mean frequency, weighted by what each adds and taken over inverse squares, is 197 cm⁻¹.", "The lowest optical vibration's kinetic energy is 95% O, and the highest one's 65% O and 35% P.", "Where the gap without exact exchange is narrow or closed, as it is here, HSE06's electronic permittivity can be far off.", "Whether it has a gap depends on its magnetic state, since it is a metal in at least one other that was tried.", "The structure's symmetry forbids piezoelectricity.", "For comparison, the crystal was relaxed again and calculated wholly in PBEsol, with a U of 3.32 eV on Co. Its volume there is 0.4% smaller. Its gap on the k-mesh is then 0.76 eV. That gives a mean electronic permittivity of 8.34 and a static one of 22.0, with the lowest vibration at 104 cm⁻¹. That relaxation, and any run in PBEsol with phonons or Berry phases, count in this record's times, but not in its values."]}, "run_times": {"this_property": ["r²SCAN+U finite-difference Γ-point phonons with their ground state (16 atoms, 128 k-points, spin-polarised): 6.1 min on 16 vCPUs (AMD EPYC).", "r²SCAN+U single point with Berry-phase polarisation, 27 runs (16 atoms, 294 k-points, spin-polarised): 26 s to 1.7 min each on 16 vCPUs, summing to 33 min.", "HSE06 single point (16 atoms, 45 k-points, spin-polarised): 7.7 min on 16 vCPUs (Intel Xeon).", "HSE06 DFPT permittivity and Born charges with their ground state (16 atoms, 45 k-points, further k-points of its own for the field's response, spin-polarised): 15 min on 32 vCPUs (Intel Xeon).", "PBEsol+U single point, 4 runs (16 atoms, spin-polarised): from 7 s (32 k-points, light settings) to 20 s (60 k-points) on 4 vCPUs (AMD EPYC), summing to 51 s.", "PBEsol+U single point, 2 runs (16 atoms, spin-polarised): 16 s (256 k-points) and 19 s (243 k-points) on 16 vCPUs (AMD EPYC).", "PBEsol+U search for the lowest filling of the orbitals, 2 runs (16 atoms, 18 k-points, spin-polarised, light settings): 10 to 13 s each on 4 vCPUs (AMD EPYC).", "PBEsol+U relaxation (16 atoms, 128 k-points, spin-polarised, 6 steps): 20 s on 16 vCPUs (AMD EPYC).", "PBEsol+U single point with band energies, 2 runs (16 atoms, 243 k-points, spin-polarised): 18 s (bands at 69 k-points) and 29 s (bands at 388 k-points) on 16 vCPUs (AMD EPYC).", "PBEsol+U DFPT Γ-point phonons, permittivity and Born charges with their ground state (16 atoms, 243 k-points, further k-points of its own for the field's response, spin-polarised): 5.6 min on 16 vCPUs (AMD EPYC).", "Together these used 23 vCPU-hours."]}}